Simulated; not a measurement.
{"material": "Hf0.5Zr0.5O2 with Sc on 6.25% of the cation sites and compensating vacancies on 1.56% of the O sites, as a (001) film at -1% biaxial strain", "wanted": "its permittivity, stiffness and piezoelectric constants", "series": ["Hf0.5Zr0.5O2 with 2 X on cation sites and 1 anion vacancy, in a cell of 32 formula units, as a (001) film at -1% strain: the element X changes", "Hf0.5Zr0.5O2 with 2 Sc on cation sites and 1 anion vacancy, in a cell of 32 formula units, as a (001) film: the strain changes", "Fluorite oxides with 2 Sc on cation sites and 1 anion vacancy, in a cell of 32 formula units, as a (001) film at -1% strain: the host changes"], "method": "Plane-wave PAW DFT in our DFT code, at 0 K, in a neutral periodic cell of 32 formula units, Hf15Zr15Sc2O63, with a smooth cutoff centred at 570 eV (510 in HSE06). Structures were searched with the learned potential PET-MAD, and relaxed on the forces of r²SCAN+rVV10. The cations are in one fixed quasi-random arrangement. Vacancies and guest anions are on the lowest sites that a search of each stress-free phase found. The search for the tetragonal phase leans against forms in which Hf and Zr lose their eighth bond, so such a form can lie lower. The film is a bulk cell with no surfaces, whose plane is held at this strain from the same composition's stress-free polar phase (positive is tensile). It can stretch and shear out of that plane. The other phases are clamped to that plane, each in the lowest of the orientations that fit it best. One that wasn't found may last in an orientation that fits less well. Values in r²SCAN, PBEsol and LDA are each relaxed again in that functional, on its own lattice. Gaps are between the last filled and the first empty level on four k-points that include Γ, after a search for lower electronic states, and HSE06's are on the r²SCAN+rVV10 structures. Optical permittivities and Born charges are by perturbation theory, on k-points that our DFT code refines. The ions' harmonic response, the stiffness and the Berry phases are by finite differences on the k-point (¼, ¼, ¼).", "definitions": "Permittivities are relative and at fixed strain, stiffnesses are at fixed field, and piezoelectric constants are the proper ones. All are those of one domain, with no part from moving walls, hopping defects or a change of phase. Axes 1, 2 and 3 are x, y and z, which lie along or near each cell's a, b and c. In the polar phase a is the long axis, and c points along the polarisation as counted from the fluorite structure. The tetragonal phase has a cell like the fluorite's, and its fourfold axis is that of its largest shift, which is usually a. d33f is along the normal of the film, with the plane across it clamped. A mean is a third of the trace. Stiffnesses are the slopes of the stress in the strained state, and C13 is that of σ3. The effective polar frequency is that at which one vibration with all the Born charges' strength would give the ions' part of the permittivity. The shifts are means along axis 3, for a field or a strain along it, and linearity is tested only there. Coordinations are Hoppe's effective ones.", "known_errors": ["Mean errors of r²SCAN+rVV10 against measurements at room temperature, with marks that were set beforehand: monoclinic and polar fluorites' static permittivity, 17% on 4 values (mark 25%); bulk yttria-stabilised zirconia's static permittivity, 21% on 4 values (mark 20%) and 44% on 1 change with doping, which misses; doped tetragonal and cubic films' static permittivity, 41% on 6 values (mark 25%), which misses; yttria-stabilised zirconia's optical permittivity, 9% on 1 value (mark 10%).", "For HfO2 and its alloys alone, the sizes were off by these amounts: static permittivity −31 to +145% (8 values).", "For ZrO2 and its alloys alone, the sizes were off by these amounts: static permittivity −11 to +27% (6 values); optical permittivity +9% (1 value).", "Laboratories differ by up to about half on these permittivities. Stiffnesses, piezoelectric constants, strained films and uncompensated vacancies weren't checked against measurements.", "Against denser k-meshes, in one or two doped cells, the semilocal permittivities, stiffnesses and e33 moved by 0.2% at most, and the shears' e by under 2%, but the one k-point splits tetragonal HfO2's two equal principal values by up to 6%.", "In 16 polar cells VASP, along our DFT code's patterns of shifts, differed on average by 2.9% in the ions' part of ε33, 3.7% in e33 and 0.6% in C33.", "In 3 doped hafnias, the standard deviation between two or three quasi-random arrangements was 0 to 2% in the monoclinic phase's mean static permittivity, 1 to 5% in the polar one's, 18 to 39% in the tetragonal one's and 7 to 43% in e33.", "In 5 doped zirconias, the standard deviation between two or three quasi-random arrangements was 0 to 1% in the monoclinic phase's mean static permittivity, 1 to 10% in the polar one's, 2 to 7% in the tetragonal one's and 3 to 32% in e33."], "phases": {"polar orthorhombic (Pca2₁)": {"mean_static_permittivity": {"r²SCAN+rVV10": 21.9, "r²SCAN": 22.5, "PBEsol": 23.2, "LDA": 22.0}, "static_permittivity_normal_to_the_film": {"r²SCAN+rVV10": 23.9, "r²SCAN": 24.4, "PBEsol": 24.8, "LDA": 23.6}, "static_permittivity_11_22_33": {"r²SCAN+rVV10": [19.1, 22.7, 23.9], "r²SCAN": [19.6, 23.4, 24.4], "PBEsol": [20.3, 24.4, 24.8], "LDA": [19.2, 23.2, 23.6]}, "mean_optical_permittivity": {"r²SCAN+rVV10": 4.85, "r²SCAN": 4.83, "PBEsol": 5.28, "LDA": 5.28}, "e33_C_per_m2": {"r²SCAN+rVV10": -1.02, "r²SCAN": -0.85, "PBEsol": -0.96, "LDA": -1.15}, "e31_C_per_m2": {"r²SCAN+rVV10": -0.9, "r²SCAN": -1.09, "PBEsol": -0.88, "LDA": -0.6}, "e32_C_per_m2": {"r²SCAN+rVV10": -1.51, "r²SCAN": -1.47, "PBEsol": -1.44, "LDA": -1.43}, "e15_C_per_m2": {"r²SCAN+rVV10": -0.09, "r²SCAN": -0.13, "PBEsol": -0.09, "LDA": -0.03}, "e24_C_per_m2": {"r²SCAN+rVV10": 0.74, "r²SCAN": 0.73, "PBEsol": 0.78, "LDA": 0.81}, "d33f_pm_per_V": {"r²SCAN+rVV10": -2.49, "r²SCAN": -2.08, "PBEsol": -2.44, "LDA": -2.82}, "C11_C22_C33_GPa": {"r²SCAN+rVV10": [415, 401, 409], "r²SCAN": [401, 400, 410], "PBEsol": [399, 384, 393], "LDA": [428, 403, 410]}, "C23_C13_C12_GPa": {"r²SCAN+rVV10": [141, 130, 177], "r²SCAN": [140, 123, 168], "PBEsol": [138, 128, 172], "LDA": [147, 144, 190]}, "C44_C55_C66_GPa": {"r²SCAN+rVV10": [88, 92, 130], "r²SCAN": [86, 88, 127], "PBEsol": [81, 86, 124], "LDA": [85, 94, 132]}, "gap_eV": {"r²SCAN+rVV10": 3.89, "r²SCAN": 3.96, "PBEsol": 3.49, "LDA": 3.45, "HSE06": 5.03}, "lattice_constants_A": {"r²SCAN+rVV10": [5.189, 4.99, 5.107], "r²SCAN": [5.204, 5.0, 5.12], "PBEsol": [5.181, 4.984, 5.1], "LDA": [5.135, 4.946, 5.06]}, "what_explains_them_in_r²SCAN+rVV10": {"angles_deg": [89.8, 89.8, 90.0], "volume_per_cation_site_A3": 33.05, "density_g_per_cm3": 8.075, "by_element": {"Sc": {"coordination": 6.3, "bond_A": 2.129, "bader_charge_e": 2.11, "mean_born_charge_e": 3.93, "shift_against_O_pm_per_MV_per_cm": 0.95, "shift_against_O_pm_per_percent_of_strain": -1.08}, "Hf": {"coordination": 6.7, "bond_A": 2.122, "bader_charge_e": 2.72, "mean_born_charge_e": 5.22, "shift_against_O_pm_per_MV_per_cm": 0.73, "shift_against_O_pm_per_percent_of_strain": -0.83}, "Zr": {"coordination": 6.7, "bond_A": 2.134, "bader_charge_e": 2.69, "mean_born_charge_e": 5.31, "shift_against_O_pm_per_MV_per_cm": 0.8, "shift_against_O_pm_per_percent_of_strain": -0.85}, "O": {"coordination": 3.4, "bond_A": 2.126, "bader_charge_e": -1.36, "mean_born_charge_e": -2.63}}, "mean_stress_in_the_plane_GPa": -4.8, "anions'_mean_polar_shift_A": 0.279, "vacancies'_and_guest_anions'_sites": [{"what": "anion vacancy", "bonded_sites": ["Hf", "Sc", "Zr"], "nearest_dopant_A": 2.0}], "effective_polar_frequency_per_cm": 318, "ions'_part_of_the_permittivity_33": {"linear": 19.1, "between fields of ±1 MV/cm": 19.1}, "with_the_ions_clamped": {"e33_C_per_m2": 0.63, "C33_GPa": 444}, "ions'_part_of_e33_C_per_m2": {"linear": -1.64, "between strains of ±0.5%": -1.65}}}, "tetragonal (P4₂/nmc)": {"orientation": "It has its fourfold axis in the film's plane.", "mean_static_permittivity": {"r²SCAN+rVV10": 47.8, "r²SCAN": 56.0, "PBEsol": 51.9, "LDA": 42.2}, "static_permittivity_normal_to_the_film": {"r²SCAN+rVV10": 64.3, "r²SCAN": 75.8, "PBEsol": 69.8, "LDA": 54.9}, "static_permittivity's_principal_values": {"r²SCAN+rVV10": [18.8, 58.2, 66.5], "r²SCAN": [18.8, 72.0, 77.2], "PBEsol": [20.1, 63.3, 72.3], "LDA": [20.2, 48.3, 58.0]}, "mean_optical_permittivity": {"r²SCAN+rVV10": 4.9, "r²SCAN": 4.88, "PBEsol": 5.34, "LDA": 5.36}, "gap_eV": {"r²SCAN+rVV10": 4.49, "r²SCAN": 4.53, "PBEsol": 4.03, "LDA": 4.03, "HSE06": 5.63}, "lattice_constants_A": {"r²SCAN+rVV10": [5.189, 4.99, 5.079], "r²SCAN": [5.204, 5.0, 5.094], "PBEsol": [5.181, 4.984, 5.071], "LDA": [5.135, 4.946, 5.026]}, "share_of_Hf_and_Zr_with_eight_bonds_of_those_that_vacancies_allow": {"r²SCAN+rVV10": 1.0, "r²SCAN": 0.99, "PBEsol": 1.0, "LDA": 1.0}, "what_explains_them_in_r²SCAN+rVV10": {"angles_deg": [90.4, 90.2, 90.0], "volume_per_cation_site_A3": 32.87, "density_g_per_cm3": 8.12, "by_element": {"Sc": {"coordination": 6.4, "bond_A": 2.149, "bader_charge_e": 2.13, "mean_born_charge_e": 3.97, "shift_against_O_pm_per_MV_per_cm": 3.14}, "Hf": {"coordination": 6.6, "bond_A": 2.13, "bader_charge_e": 2.73, "mean_born_charge_e": 5.28, "shift_against_O_pm_per_MV_per_cm": 2.43}, "Zr": {"coordination": 6.8, "bond_A": 2.154, "bader_charge_e": 2.7, "mean_born_charge_e": 5.39, "shift_against_O_pm_per_MV_per_cm": 2.22}, "O": {"coordination": 3.4, "bond_A": 2.142, "bader_charge_e": -1.36, "mean_born_charge_e": -2.67}}, "mean_stress_in_the_plane_GPa": -2.8, "anions'_mean_tetragonal_shift_along_a_b_c_A": [0.24, 0.01, 0.0], "vacancies'_and_guest_anions'_sites": [{"what": "anion vacancy", "bonded_sites": ["Hf", "Hf", "Sc", "Zr"], "nearest_dopant_A": 2.0}], "effective_polar_frequency_per_cm": 201, "ions'_part_of_the_permittivity_33": {"linear": 59.2, "between fields of ±1 MV/cm": 59.5}}}, "monoclinic (P2₁/c)": {"orientation": "It has its long axis (when stress-free) along the film's normal and its twofold axis in the film's plane.", "mean_static_permittivity": {"r²SCAN+rVV10": 17.7, "r²SCAN": 18.1, "PBEsol": 18.6, "LDA": 17.7}, "static_permittivity_normal_to_the_film": {"r²SCAN+rVV10": 15.3, "r²SCAN": 15.6, "PBEsol": 16.0, "LDA": 15.1}, "static_permittivity's_principal_values": {"r²SCAN+rVV10": [15.0, 18.8, 19.3], "r²SCAN": [15.3, 19.3, 19.6], "PBEsol": [15.7, 19.7, 20.4], "LDA": [14.9, 18.6, 19.5]}, "mean_optical_permittivity": {"r²SCAN+rVV10": 4.72, "r²SCAN": 4.68, "PBEsol": 5.11, "LDA": 5.12}, "gap_eV": {"r²SCAN+rVV10": 4.0, "r²SCAN": 4.06, "PBEsol": 3.58, "LDA": 3.53, "HSE06": 5.14}, "lattice_constants_A": {"r²SCAN+rVV10": [5.189, 4.99, 5.311], "r²SCAN": [5.204, 5.0, 5.339], "PBEsol": [5.181, 4.984, 5.319], "LDA": [5.135, 4.946, 5.268]}, "what_explains_them_in_r²SCAN+rVV10": {"angles_deg": [98.3, 90.0, 90.0], "volume_per_cation_site_A3": 34.01, "density_g_per_cm3": 7.848, "by_element": {"Sc": {"coordination": 6.2, "bond_A": 2.118, "bader_charge_e": 2.11, "mean_born_charge_e": 3.9, "shift_against_O_pm_per_MV_per_cm": 0.48}, "Hf": {"coordination": 6.6, "bond_A": 2.114, "bader_charge_e": 2.71, "mean_born_charge_e": 5.15, "shift_against_O_pm_per_MV_per_cm": 0.42}, "Zr": {"coordination": 6.6, "bond_A": 2.127, "bader_charge_e": 2.68, "mean_born_charge_e": 5.24, "shift_against_O_pm_per_MV_per_cm": 0.43}, "O": {"coordination": 3.4, "bond_A": 2.121, "bader_charge_e": -1.35, "mean_born_charge_e": -2.6}}, "mean_stress_in_the_plane_GPa": -5.2, "vacancies'_and_guest_anions'_sites": [{"what": "anion vacancy", "bonded_sites": ["Hf", "Sc", "Zr"], "nearest_dopant_A": 2.0}], "effective_polar_frequency_per_cm": 360, "ions'_part_of_the_permittivity_33": {"linear": 10.8, "between fields of ±1 MV/cm": 10.8}}}}, "changes": {"from": "Hf0.5Zr0.5O2 with Sc on 6.25% of the cation sites and compensating vacancies on 1.56% of the O sites, as a (001) film at 0% biaxial strain", "the polar phase's static permittivity normal to the film": {"r²SCAN+rVV10": -0.4, "r²SCAN": -0.6, "PBEsol": -0.4, "LDA": -0.1, "methods_agree_on_the_sign": "too close to tell"}, "the polar phase's e33, in C/m²": {"r²SCAN+rVV10": 0.29, "r²SCAN": 0.33, "PBEsol": 0.3, "LDA": 0.28, "methods_agree_on_the_sign": "yes"}, "the polar phase's d33 with its plane clamped, in pm/V": {"r²SCAN+rVV10": 0.87, "r²SCAN": 0.91, "PBEsol": 0.9, "LDA": 0.84, "methods_agree_on_the_sign": "yes"}, "the tetragonal phase's static permittivity normal to the film, with its fourfold axis in the film's plane": {"r²SCAN+rVV10": -14.5, "r²SCAN": -105.4, "PBEsol": -16.0, "LDA": -8.1, "methods_agree_on_the_sign": "yes"}, "the monoclinic phase's static permittivity normal to the film, with its long axis (when stress-free) along the film's normal and its twofold axis in the film's plane": {"r²SCAN+rVV10": -0.2, "r²SCAN": -0.3, "PBEsol": -0.2, "LDA": -0.2, "methods_agree_on_the_sign": "too close to tell"}}, "r²SCAN+rVV10_structure_of_the_polar_phase": {"cell_A": [[10.377, 0.0, 0.0], [0.0, 9.979, 0.0], [0.032, 0.038, 10.214]], "fractional_positions": {"Sc": "0.9846 0.9943 0.9979; 0.7750 0.4714 0.7393", "Hf": "0.9829 0.9896 0.5029; 0.0177 0.7612 0.2511; 0.9836 0.4910 0.4983; 0.0173 0.2570 0.7510; 0.7345 0.7570 0.5003; 0.7339 0.2575 0.4991; 0.4992 0.7646 0.7395; 0.5150 0.7596 0.2492; 0.4870 0.4910 0.0015; 0.4858 0.4892 0.5022; 0.5186 0.2614 0.7517; 0.2659 0.9900 0.2476; 0.2314 0.7609 0.0013; 0.2304 0.7589 0.4989; 0.2326 0.2598 0.0019", "Zr": "0.0133 0.7581 0.7544; 0.9820 0.4916 0.9984; 0.0173 0.2570 0.2475; 0.7665 0.9887 0.7503; 0.7690 0.9936 0.2533; 0.7430 0.7664 0.0164; 0.7663 0.4914 0.2529; 0.7366 0.2588 0.0013; 0.4848 0.9914 0.9955; 0.4841 0.9944 0.4971; 0.5151 0.2598 0.2497; 0.2595 0.9936 0.7502; 0.2675 0.4898 0.7510; 0.2664 0.4923 0.2498; 0.2331 0.2588 0.4994", "O": "0.8639 0.8538 0.8776; 0.8795 0.8500 0.6260; 0.8699 0.8529 0.3782; 0.8829 0.8549 0.1310; 0.9106 0.5971 0.8246; 0.8174 0.5865 0.5646; 0.9361 0.5894 0.3188; 0.8151 0.5897 0.0720; 0.8739 0.3464 0.8735; 0.8841 0.3487 0.6225; 0.8676 0.3537 0.3751; 0.8829 0.3573 0.1248; 0.9347 0.0853 0.8097; 0.8130 0.0849 0.5661; 0.9359 0.0891 0.3240; 0.8172 0.0912 0.0735; 0.6186 0.8604 0.8712; 0.6282 0.8931 0.6246; 0.6173 0.8929 0.3749; 0.6322 0.8999 0.1257; 0.5737 0.6538 0.5833; 0.6841 0.6627 0.3203; 0.5714 0.6595 0.0699; 0.6226 0.4005 0.8739; 0.6323 0.3897 0.6234; 0.6178 0.3959 0.3762; 0.6323 0.3952 0.1257; 0.6799 0.1541 0.8242; 0.5653 0.1605 0.5703; 0.6834 0.1618 0.3208; 0.5645 0.1611 0.0671; 0.3621 0.8543 0.8712; 0.3761 0.8564 0.6198; 0.3664 0.8530 0.3718; 0.3843 0.8539 0.1214; 0.4458 0.5912 0.8212; 0.3219 0.5941 0.5733; 0.4363 0.5907 0.3230; 0.3193 0.5914 0.0685; 0.3716 0.3542 0.8755; 0.3839 0.3545 0.6256; 0.3690 0.3564 0.3760; 0.3818 0.3546 0.1243; 0.4370 0.0843 0.8128; 0.3141 0.0888 0.5662; 0.4349 0.0877 0.3159; 0.3179 0.0878 0.0655; 0.1163 0.8937 0.8756; 0.1291 0.8940 0.6247; 0.1179 0.8972 0.3762; 0.1352 0.8927 0.1277; 0.1810 0.6566 0.8223; 0.0676 0.6579 0.5711; 0.1843 0.6614 0.3211; 0.0652 0.6610 0.0703; 0.1189 0.3967 0.8744; 0.1327 0.3963 0.6252; 0.1176 0.3953 0.3740; 0.1337 0.3977 0.1239; 0.1866 0.1647 0.8198; 0.0661 0.1592 0.5698; 0.1871 0.1612 0.3161; 0.0687 0.1625 0.0683"}}, "run_times": ["one phase's search with PET-MAD, and its r²SCAN+rVV10 relaxations in our DFT code, 3 runs (95 atoms): 752 to 953 s each on 4 vCPUs (AMD EPYC).", "one phase's search with PET-MAD, and its r²SCAN+rVV10 relaxations in our DFT code, 3 runs (95 atoms): 1,273 to 1,340 s each on 8 vCPUs (AMD EPYC).", "one phase's r²SCAN+rVV10 relaxations in our DFT code as a clamped film, with starts and steps from PET-MAD, 3 runs (95 atoms): 93 to 361 s each on 8 vCPUs (AMD EPYC).", "r²SCAN+rVV10 relaxations and responses to fields and strains, for 3 phases, in our DFT code (95 atoms): 4,354 s on 16 vCPUs (AMD EPYC).", "the phases relaxed again in r²SCAN, in our DFT code, with steps from PET-MAD (95 atoms): 230 s on 8 vCPUs (AMD EPYC).", "r²SCAN relaxations and responses to fields and strains, for 3 phases, in our DFT code (95 atoms): 2,146 s on 16 vCPUs (AMD EPYC).", "the phases relaxed again in PBEsol, in our DFT code, with steps from PET-MAD (95 atoms): 180 s on 8 vCPUs (AMD EPYC).", "PBEsol relaxations and responses to fields and strains, for 3 phases, in our DFT code (95 atoms): 2,268 s on 16 vCPUs (AMD EPYC).", "the phases relaxed again in LDA, in our DFT code, with steps from PET-MAD (95 atoms): 271 s on 8 vCPUs (AMD EPYC).", "LDA relaxations and responses to fields and strains, for 3 phases, in our DFT code (95 atoms): 1,500 s on 16 vCPUs (AMD EPYC).", "HSE06 single points in our DFT code, with a search for lower electronic states (95 atoms): 34 s on one H200."]}